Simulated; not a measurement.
{"formula": "Tm(NO3)3", "space_group": "P2_1/c", "property": "surface energy and band edges", "of": {"face": "(2 0 1)", "termination": "2 O (out of 5 O), with O (out of TmNO2) at 0.61 Å, NO (out of N2O) at 0.83 Å, N (out of N2O) at 0.96 Å, Tm (out of TmNO2) at 1.22 Å, 2 O (out of 5 O) at 1.89 Å, O at 2.13 Å, 3 O (out of 5 O) at 2.31 Å, NO2 (out of TmNO2) at 2.91 Å, NO (out of N2O) at 3.13 Å, N (out of N2O) at 3.26 Å, TmNO (out of TmNO2) at 3.50 Å, 3 O (out of 5 O) at 4.15 Å and O at 4.28 Å beneath it as cut"}, "method": {"name": "r²SCAN+rVV10 on a slab, with HSE06 for the band edges that are marked so", "program": "our DFT code", "known_error": "In our tests on ten faces, ionisation energies were on average 0.4 eV off in HSE06 and 0.8 in r²SCAN, and up to 1.1 and 1.7 too low (MgO), and seven faces' affinities 0.3 and 0.4 eV off on average, and up to 0.9 and 1.2; the surface energy is untested."}, "notes": ["The band edges are the crystal's own, and leave out the face's states in the gap.", "Layers, chains or molecules can stay where the learned potential left them, with forces under the limit, so the outer atoms' moves are unsure.", "The cut isn't flat, but goes round some atoms.", "The cut breaks 3.0 Tm–O (2.36 to 2.69 Å) bonds per nm², for the two new faces together.", "The band edges leave out the 4f levels of Tm, which may really lie in the gap and set the ionisation energy or the affinity.", "The slab is bare and stoichiometric. A learned potential (PET-OMat) chose its cut and starting positions, from which r²SCAN+rVV10 relaxed it, with its middle held. A reconstruction may have been missed.", "The remaining notes are on the crystal's structure and ground state.", "Tm is calculated as trivalent, with its 4f electrons held in the core, so their moment and levels are left out. Its PAW file is pslibrary's, regenerated with an added f projector that was set by agreement with VASP.", "Tm's empty 4f level may really lie below the conduction band, and narrow the gap.", "The gap in r²SCAN+rVV10 is usually too narrow, unless a real 4f level lies inside it."], "structure": {"cell": {"a": 10.823, "b": 6.004, "c": 9.417, "beta": 92.86}, "sites": [["Tm", "4e", 0.2362, 0.1784, 0.211], ["N", "4e", 0.0093, 0.1121, 0.6731], ["N", "4e", 0.2875, 0.73, 0.1965], ["N", "4e", 0.3842, 0.2158, 0.9705], ["O", "4e", 0.0496, 0.2591, 0.0813], ["O", "4e", 0.0804, 0.0687, 0.7796], ["O", "4e", 0.096, 0.5331, 0.8413], ["O", "4e", 0.22, 0.6768, 0.6014], ["O", "4e", 0.2649, 0.2339, 0.9547], ["O", "4e", 0.3132, 0.5291, 0.1893], ["O", "4e", 0.33, 0.6538, 0.7975], ["O", "4e", 0.4252, 0.1526, 0.0892], ["O", "4e", 0.4463, 0.2375, 0.3703]], "relaxed_in": "r²SCAN+rVV10", "starting_structure": "a calculated one from the Materials Project", "slab": {"atoms": 260, "thickness_A": 22.9, "surface_cell": {"a": 6.0, "b": 22.18, "gamma": 90.0}}}, "values": {"surface_energy_J_per_m2": 0.27, "ionisation_energy_eV": 8.03, "electron_affinity_eV": 4.13, "ionisation_energy_hse06_eV": 9.01, "electron_affinity_hse06_eV": 3.66, "gap_at_face_eV": 2.68, "filled_surface_states_above_valence_top_eV": 0.79, "empty_surface_states_below_conduction_bottom_eV": 0.43, "tensile_surface_stress_averaged_over_directions_N_per_m": 0.2, "outer_atoms_move_out_from_slab_middle_A": {"O": -0.06}}, "ground_state": {"method": "r²SCAN+rVV10", "program": "our DFT code", "energy_above_hull_meV_per_atom": 0, "magnetic_order_without_4f_moments": "none"}, "run_times": {"this_property": ["The learned potential PET-OMat, first guess at the structure, which DFT may not use (52 atoms): 15 s on 4 vCPUs (Intel Xeon).", "The learned potential PET-OMat, screening and relaxations of candidate slabs, 5 runs: from 10 s (at most 128 atoms) to 16 min (at most 200 atoms, 7 faces) on 16 vCPUs, summing to 42 min.", "Our DFT code, r²SCAN+rVV10 relaxation in a fixed cell, 6 runs (cell with vacuum): from 20 s (52 atoms, 6 k-points, 7 steps) to 6.2 min (260 atoms, 3 k-points, 8 steps) on 16 vCPUs, summing to 14 min.", "Our DFT code, r²SCAN+rVV10 single point, 12 runs: from 7 s (52 atoms, 4 k-points, cell with vacuum) to 2.9 min (260 atoms, 4 k-points, cell with vacuum) on 16 vCPUs, summing to 8.8 min.", "Our DFT code, r²SCAN+rVV10 single point with band energies, 5 runs: from 8 s (52 atoms, 18 k-points, bands at 1 k-point) to 12 min (260 atoms, 4 k-points, bands at 11 k-points, cell with vacuum) on 16 vCPUs, summing to 18 min.", "Our DFT code, HSE06 single point, 2 runs (52 atoms): 3.4 min (12 k-points) and 12 min (4 k-points, cell with vacuum) on 16 vCPUs.", "Our DFT code, HSE06 single point, 2 runs (2 k-points, cell with vacuum): 15 min (104 atoms) and 62 min (156 atoms) on 32 vCPUs (Intel Xeon).", "Together these used 67 vCPU-hours.", "These runs were for 3 cuts of its faces together."]}}